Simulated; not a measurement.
{"formula": "SrLa2Pd9", "space_group": "R-3m", "property": "plasma frequency and Fermi velocity", "method": {"name": "r²SCAN", "program": "The DFT code and BoltzTraP2 26.3.1", "known_error": "In our tests on 28 metals, its plasma frequencies missed the measured ones by 13% in the median and were mostly too high, most of all in the magnets Fe and FeSn, at 1.7 and 2.6 times the measured."}, "notes": ["BoltzTraP2 interpolated the bands from 663 irreducible k-points. The sums over the Fermi surface are at 300 K, without spin–orbit coupling. The plasma frequency is Drude's, unscreened. All electrons are taken to have one mean free path λ, which isn't calculated. Correlations that make electrons heavier are left out."], "structure": {"cell": {"a": 5.444, "c": 27.042}, "sites": [["Sr", "3a", 0, 0, 0], ["La", "6c", 0, 0, 0.1369], ["Pd", "3b", 0, 0, 0.5], ["Pd", "6c", 0, 0, 0.3329], ["Pd", "18h", 0.1654, 0.8346, 0.249]], "relaxed_in": "r²SCAN", "starting_structure": "a calculated one from the Alexandria database"}, "values": {"plasma_frequency_eV": 2.47, "rms_fermi_velocity_1e5_m_per_s": 3.36, "resistivity_times_mean_free_path_1e-16_ohm_m2": 30.4, "lowest_plasma_frequency_eV": 1.45, "highest_plasma_frequency_eV": 2.84, "resistivity_times_mean_free_path_along_best_axis_1e-16_ohm_m2": 23.7, "resistivity_times_mean_free_path_along_worst_axis_1e-16_ohm_m2": 70.4}, "ground_state": {"method": "r²SCAN", "program": "dft", "energy_above_hull_meV_per_atom": 32, "magnetic_order": "none"}, "notes_on_the_results": {"notes": ["The plasma frequency is 2.84 eV in the ab plane and 1.45 along c, with a root mean square of 2.47. On their own k-mesh, these sums have 0.40 states per eV and atom at the Fermi level.", "The resistivity times λ is 23.7 × 10⁻¹⁶ Ω m² in the ab plane and 70.4 along c, with a harmonic mean of 30.4."]}, "run_times": {"this_property": ["r²SCAN single point with band energies (12 atoms, 196 k-points, bands at 48 k-points): 38 s on 4 vCPUs (Intel Xeon).", "r²SCAN single point with band energies, 6 runs (12 atoms, 196 k-points): from 10 s (bands at 98 k-points) to 77 s (bands at 320 k-points) on 16 vCPUs, summing to 3.1 min.", "BoltzTraP2, band interpolation and Boltzmann transport, 4 runs (12 atoms, 7 bands): from 3 s (48 irreducible k-points) to 6 s (290 irreducible k-points) on 4 vCPUs, summing to 18 s.", "Together these used 54 vCPU-minutes."]}}